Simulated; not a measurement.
{"formula": "HgZnS2", "space_group": "Cm", "property": "surface energy and band edges", "of": {"face": "(0 1 0)", "termination": "HgZnS2, with HgZnS2 at 1.98 Å beneath it as cut"}, "method": {"name": "r²SCAN on a slab, with HSE06 for the band edges that are marked so", "program": "dft", "known_error": "In our tests on ten faces, ionisation energies were on average 0.4 eV off in HSE06 and 0.8 in r²SCAN, and up to 1.1 and 1.7 too low (MgO), and seven faces' affinities 0.3 and 0.4 eV off on average, and up to 0.9 and 1.2; the surface energy is untested."}, "notes": ["The slab is bare and stoichiometric. A learned potential (PET-OMat) chose its cut and starting positions, from which r²SCAN relaxed it, with its middle held. A reconstruction may have been missed.", "The values leave out spin–orbit coupling."], "caution": "The crystal's structure or ground state is in some doubt; see the notes after the results.", "structure": {"cell": {"a": 13.21, "b": 3.96, "c": 6.98, "beta": 99.4}, "sites": [["Hg", "2a", 0, 0, 0], ["Hg", "2a", 0.2428, 0, 0.7271], ["Zn", "2a", 0.4916, 0, 0.4785], ["Zn", "2a", 0.7483, 0, 0.2392], ["S", "2a", 0.1968, 0, 0.0686], ["S", "2a", 0.4386, 0, 0.7799], ["S", "2a", 0.6703, 0, 0.5165], ["S", "2a", 0.9279, 0, 0.317]], "relaxed_in": "r²SCAN", "starting_structure": "a calculated one from the Alexandria database", "slab": {"atoms": 72, "thickness_A": 17.8, "surface_cell": {"a": 6.98, "b": 13.21, "gamma": 80.6}}}, "values": {"surface_energy_J_per_m2": 0.35, "ionisation_energy_eV": 5.93, "electron_affinity_eV": 5.02, "ionisation_energy_hse06_eV": 6.3, "electron_affinity_hse06_eV": 4.78, "gap_at_face_eV": 0.9, "tensile_surface_stress_averaged_over_directions_N_per_m": 0.2, "outer_atoms_move_out_from_slab_middle_A": {"Hg": {"least": -0.47, "greatest": -0.34}, "Zn": -0.54, "S": {"least": 0.02, "greatest": 0.27}}}, "ground_state": {"method": "r²SCAN", "program": "dft", "energy_above_hull_meV_per_atom": 29, "magnetic_order": "none"}, "notes_on_the_results": {"notes": ["The cut breaks 4.4 Hg–S (2.56 Å) and 4.4 Zn–S (2.35 to 2.36 Å) bonds per nm², for the two new faces together.", "The remaining notes are on the crystal's structure and ground state.", "Without spin–orbit coupling, a narrow gap in r²SCAN of a compound of Sb, Te, Hg or Tl can be too wide as well as too narrow."]}, "run_times": {"this_property": ["The learned potential PET-OMat, first guess at the structure, which DFT may not use (8 atoms): 7 s on 4 vCPUs (AMD EPYC).", "The learned potential PET-OMat, screening and relaxations of candidate slabs, 5 runs (at most 128 atoms): from 69 s (1 face) to 4.7 min (15 faces) on 16 vCPUs (AMD EPYC), summing to 10 min.", "r²SCAN relaxation in a fixed cell, 4 runs (cell with vacuum): from 32 s (48 atoms, 6 k-points, 4 steps) to 69 s (72 atoms, 8 k-points, 5 steps) on 16 vCPUs (AMD EPYC), summing to 3.4 min.", "r²SCAN single point, 23 runs: from 10 s (8 atoms, 255 k-points) to 2.2 min (48 atoms, 56 k-points, cell with vacuum) on 16 vCPUs (AMD EPYC), summing to 20 min.", "r²SCAN single point, 2 runs (8 atoms): 19 s (320 k-points) and 24 s (224 k-points) on 4 vCPUs (AMD EPYC).", "r²SCAN single point with band energies, 2 runs (72 atoms, cell with vacuum): 2.9 min (15 k-points, bands at 17 k-points) and 3.4 min (16 k-points, bands at 15 k-points) on 16 vCPUs (AMD EPYC).", "r²SCAN single point with band energies, 2 runs (8 atoms, bands at 1 k-point): 10 s (80 k-points) and 10 s (135 k-points) on 4 vCPUs (AMD EPYC).", "HSE06 single point (8 atoms, 80 k-points): 17 s on 16 vCPUs (AMD EPYC).", "HSE06 single point, 2 runs (48 atoms, cell with vacuum): 2.2 min (5 k-points) and 2.8 min (6 k-points) on 16 vCPUs (AMD EPYC).", "Together these used 12 vCPU-hours.", "These runs were for 7 cuts of its faces together."]}}